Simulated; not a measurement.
{"formula": "MoGe2", "space_group": "Pnma", "property": "Raman spectrum", "method": {"name": "harmonic modes at Γ, from force constants by perturbation theory in r²SCAN", "program": "The DFT code, with our own scripts for the modes and their symmetries", "known_error": "In our tests on 8 metals, half of 23 measured Raman lines were met within 2.1%, but three were 13 to 15% off."}, "notes": ["Only a few kinds of bond are examined in naming a mode's motion, so it may also stretch others.", "The lines' areas aren't calculated.", "The k-points can move a metal's low modes far: in our tests a denser mesh raised one by half in one metal, and made a large imaginary one real in another."], "caution": "Some of these results are doubtful; see the notes after them.", "values": {"lines_allowed_by_symmetry": 18, "strongest_line_cm-1": null, "strongest_line_percent_of_area": null, "strongest_line_efficiency_1e-9_per_cm_per_sr": null, "total_efficiency_1e-9_per_cm_per_sr": null, "lines": [{"frequency_cm-1": 141, "symmetry": "B1g", "kinetic_energy_and_motion": "Ge 60%, Mo 40%; stretches Ge–Ge"}, {"frequency_cm-1": 143, "symmetry": "Ag", "kinetic_energy_and_motion": "Ge 61%, Mo 39%"}, {"frequency_cm-1": 150, "symmetry": "Ag", "kinetic_energy_and_motion": "Ge 65%, Mo 35%"}, {"frequency_cm-1": 161, "symmetry": "B2g", "kinetic_energy_and_motion": "Ge 85%, Mo 15%"}, {"frequency_cm-1": 167, "symmetry": "B3g", "kinetic_energy_and_motion": "Ge 62%, Mo 38%"}, {"frequency_cm-1": 169, "symmetry": "Ag", "kinetic_energy_and_motion": "Ge 98%"}, {"frequency_cm-1": 189, "symmetry": "B2g", "kinetic_energy_and_motion": "Ge 99%"}, {"frequency_cm-1": 189, "symmetry": "B3g", "kinetic_energy_and_motion": "Ge 60%, Mo 40%"}, {"frequency_cm-1": 200, "symmetry": "B1g", "kinetic_energy_and_motion": "Ge 73%, Mo 27%"}, {"frequency_cm-1": 226, "symmetry": "B2g", "kinetic_energy_and_motion": "Ge 84%, Mo 16%"}, {"frequency_cm-1": 235, "symmetry": "Ag", "kinetic_energy_and_motion": "Mo 66%, Ge 34%; stretches Mo–Ge"}, {"frequency_cm-1": 243, "symmetry": "B2g", "kinetic_energy_and_motion": "Mo 79%, Ge 21%"}, {"frequency_cm-1": 252, "symmetry": "B3g", "kinetic_energy_and_motion": "Ge 78%, Mo 22%; stretches Ge–Ge and Mo–Ge"}, {"frequency_cm-1": 252, "symmetry": "Ag", "kinetic_energy_and_motion": "Ge 82%, Mo 18%; stretches Ge–Ge and Mo–Ge"}, {"frequency_cm-1": 255, "symmetry": "B1g", "kinetic_energy_and_motion": "Ge 67%, Mo 33%; stretches Mo–Ge and Ge–Ge"}, {"frequency_cm-1": 263, "symmetry": "B2g", "kinetic_energy_and_motion": "Ge 65%, Mo 35%; stretches Ge–Ge and Mo–Ge"}, {"frequency_cm-1": 281, "symmetry": "B2g", "kinetic_energy_and_motion": "Mo 53%, Ge 47%; stretches Mo–Ge"}, {"frequency_cm-1": 289, "symmetry": "Ag", "kinetic_energy_and_motion": "Ge 60%, Mo 40%; stretches Mo–Ge"}], "optical_modes_by_where_symmetry_allows_them": {"Raman": "6Ag + 3B1g + 6B2g + 3B3g", "infrared": "5B1u + 2B2u + 5B3u", "neither Raman nor infrared": "3Au"}}, "structure": {"cell": {"a": 6.349, "b": 3.462, "c": 8.575}, "sites": [["Mo", "4c", 0.2498, 0.25, 0.1711], ["Ge", "4c", 0.0632, 0.25, 0.8685], ["Ge", "4c", 0.1352, 0.25, 0.4597]], "relaxed_in": "r²SCAN", "starting_structure": "a measured one from the Crystallography Open Database"}, "ground_state": {"method": "r²SCAN", "program": "dft", "energy_above_hull_meV_per_atom": 0, "magnetic_order": "none"}, "notes_on_the_results": {"notes": ["In r²SCAN the crystal has no gap, so any laser would be in resonance.", "A separate calculation of its harmonic spectrum, by frozen waves, found no imaginary mode at its own wavevectors."]}, "run_times": {"this_property": ["r²SCAN DFPT Γ-point phonons with their ground state (12 atoms, 490 k-points): 24 min on 16 vCPUs (AMD EPYC)."]}}